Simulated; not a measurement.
{"formula": "Ti2TaPt5", "space_group": "Ibam", "property": "optical response and colour of a metal", "method": {"name": "r²SCAN", "program": "dft", "known_error": "In our tests on 21 metals, its reflectance near 633 nm missed the measured one by 4 percentage points in the median, but by 19 to 28 in copper, TiN and AuAl₂, and in an earlier test by 38 in VN."}, "notes": ["The spectrum is that of independent particles, without local fields or spin–orbit coupling. The free electrons' damping isn't calculated, but taken as 0.1 eV. The transitions between bands are smeared by 0.1 eV, and their lifetimes, which would smooth peaks and dips, are left out.", "A reflectance is a flat surface's at normal incidence, and the colour is that of its mirror reflection in daylight. They and ε are means over polarisations. The film is free-standing and has that mean ε, and the sunlight is AM1.5G. The sphere is far smaller than the wavelength, and a value for a range is a mean over photon energy. The dip is the lowest clear local minimum from 390 to 750 nm, and its place is only rough.", "The lowest plasmon is taken as the first energy at which ε₁ rises through zero with an ε₂ under 2, or under 5 if that zero is sharp. The strongest peak of energy loss can lie far higher. Over 8 eV ε₁ often grazes zero, so the plasmon can be many eV wide, and another zero could have counted. Its energy hasn't been tested against measurement."], "structure": {"cell": {"a": 5.51, "b": 11.127, "c": 8.203}, "sites": [["Ti", "8j", 0.2045, 0.3547, 0], ["Ta", "4a", 0, 0, 0.25], ["Pt", "4b", 0.5, 0, 0.25], ["Pt", "8g", 0, 0.2419, 0.25], ["Pt", "8j", 0.2172, 0.1069, 0]], "relaxed_in": "r²SCAN", "starting_structure": "a calculated one, made by putting other elements into a structure from the Materials Project or the Crystallography Open Database and relaxing it with the learned potential PET-OMat"}, "values": {"unscreened_plasma_energy_of_free_electrons_eV": 2.43, "least_unscreened_plasma_energy_over_polarisations_eV": 2.11, "polarisation_of_plasmon_and_onset": "along c", "lowest_plasmon_eV": 12.84, "interband_onset_eV": null, "reflectance_percent": {"450 nm": 54, "550 nm": 51, "633 nm": 51, "650 nm": 51}, "permittivity_at_633_nm": {"ε1": 12, "ε2": 23}, "dip_in_reflectance": {"wavelength_nm": 530, "reflectance_percent": 51}, "interband_ε2": {"0.5 eV": 55, "0.75 eV": 46, "1 eV": 37, "1.25 eV": 29, "1.5 eV": 25, "2 eV": 23, "3 eV": 24, "5 eV": 12}, "colour_CIELAB": {"L*": 77, "a*": 1, "b*": -2, "C*": 3}, "sunlight_absorbed_by_an_opaque_piece_percent": 45, "daylight_through_a_10_nm_film_percent": 19, "width_of_hyperbolic_range_eV": 0.0, "absorption_of_a_small_sphere_in_water_um2_per_um3": {"400 to 700 nm": 8.6, "700 to 1350 nm": 4.1}, "mean_interband_ε2_from_800_to_2500_nm": 37}, "ground_state": {"method": "r²SCAN", "program": "dft", "energy_above_hull_meV_per_atom": 28, "magnetic_order": "none"}, "notes_on_the_results": {"notes": ["The free electrons' plasma energy is 2.43 eV (2.4 along a, 2.1 along b and 2.8 along c). The plasmon is given for light polarised along c, where the crystal conducts best. That polarisation's ε₁ first rises through zero at 0.42 eV, but with an ε₂ of 70 that is too damped to count as a plasmon. The lowest zero that is sharp, or has little loss, is the plasmon at 12.84 eV.", "For light polarised along c, the ε₂ of the transitions between bands is already over 1 at 0.3 eV, the lowest energy that is looked at, so no onset is given. A clear window, in which it stays under 1 just above the plasmon, is looked for only where the plasmon lies under 5 eV.", "At 633 nm, depending on the polarisation, it reflects 53% along a, 49% along b and 51% along c, a contrast of 4 points.", "The absorption of a small sphere of it in water has no strong, clear peak between 0.5 and 5 eV, but rises to 43 μm² per μm³ by 5 eV. The sphere's plasmon needs ε₁ near −3.5 and a small ε₂.", "From 3.16 eV to 3.69 eV, ε₁ is negative for one polarisation and positive for another, and that is the widest of several such stretches. But to count as hyperbolic it has to be larger in size than ε₂ in both, and no such range is 0.05 eV wide. Within that stretch it comes nearest at 3.44 eV, where ε is −1.3 + 20i along a, 4.7 + 24i along b and 0.60 + 22i along c."]}, "run_times": {"this_property": ["r²SCAN single point with independent-particle optics (16 atoms, 256 k-points, 128-point k-mesh for the optics, 284 bands, k·p interpolation between the k-points): 92 s on 16 vCPUs (AMD EPYC)."]}}